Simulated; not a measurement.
{"formula": "SrPd6Sn4", "space_group": "P-6m2", "property": "Bader charges", "method": {"name": "r²SCAN, with Bader's analysis of the density", "program": "our DFT code", "known_error": "In our tests on over 100 crystals, our DFT code's and VASP's mean charges of an element differed by 0.01 e in the median, and by about 0.3 e at most, in perchlorates, where our DFT code's match a calculation with all the electrons."}, "notes": ["Sites are numbered by element in the order of the structure's list, and are given only where an element's atoms differ by 0.05 e or more.", "A Bader charge is not an oxidation state: in a salt it's usually smaller, and in an alloy it also counts how the atoms share the space.", "Our own script averages the atoms' charges, and gives any maximum of the density on a bond between two like atoms of a non-metal or metalloid to those atoms.", "Electrons between the atoms, as in an electride, count as an atom's unless the density has a maximum there.", "The values leave out spin–orbit coupling."], "structure": {"cell": {"a": 7.644, "c": 4.268}, "sites": [["Sr", "1a", 0, 0, 0], ["Pd", "3j", 0.5375, 0.4625, 0], ["Pd", "3k", 0.2053, 0.7947, 0.5], ["Sn", "1c", "1/3", "2/3", 0], ["Sn", "3k", 0.8054, 0.1946, 0.5]], "relaxed_in": "r²SCAN", "starting_structure": "a calculated one from the Alexandria database"}, "values": {"mean_charges_e": {"Sr": 1.4, "Pd": -0.52, "Sn": 0.42}, "charges_of_unlike_sites_e": {"Pd1": -0.47, "Pd2": -0.56, "Sn1": 0.69, "Sn2": 0.34}, "mean_basin_volumes_Å3": {"Sr": 18.8, "Pd": 19.8, "Sn": 19.6}}, "ground_state": {"method": "r²SCAN", "program": "our DFT code", "energy_above_hull_meV_per_atom": 8, "magnetic_order": "none"}, "run_times": {"this_property": ["Our DFT code, r²SCAN single point with Bader charges (11 atoms, 588 k-points): 52 s on 4 vCPUs (AMD EPYC)."]}}